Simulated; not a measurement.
{"formula": "LiAgSO4", "space_group": "I-4", "property": "elastic stiffness", "method": {"name": "r²SCAN, from the stresses under strains of about 1% with the atoms relaxed, at 0 K", "program": "dft", "known_error": "In our tests of r²SCAN on semiconductors and insulators without moments, the bulk modulus was typically 6% from the measured one (167 crystals), and the shear modulus 4%, mostly too high (57)."}, "notes": ["The constants are the independent ones, in Voigt's notation, with x along a and y in the plane of a and b.", "The first three moduli are a polycrystal's, as Hill's means of Reuss's and Voigt's bounds, and they give the sound speeds and the Debye temperature. The hydrostatic bulk modulus is a single crystal's, in the limit of zero pressure. The minimum conductivity is Cahill's estimate of what vibrations alone would carry in the same solid fully disordered, at high temperature, and isn't the crystal's.", "An elastically stable crystal can still have unstable vibrations.", "The remaining notes are on the crystal's structure and ground state.", "r²SCAN puts Cu's and Ag's filled d levels too high, so such a compound's gap is typically 0.8 to 1.5 eV too narrow, and can close."], "structure": {"cell": {"a": 5.1, "c": 7.489}, "sites": [["Li", "2a", 0, 0, 0], ["Ag", "2b", 0, 0, 0.5], ["S", "2c", 0, 0.5, 0.25], ["O", "8g", 0.1286, 0.2982, 0.1373]], "relaxed_in": "r²SCAN", "starting_structure": "a calculated one from the Alexandria database"}, "values": {"bulk_modulus_GPa": 49.4, "shear_modulus_GPa": 11.3, "young_modulus_GPa": 31.4, "poisson_ratio": 0.39, "elastically_stable": true, "elastic_constants_GPa": {"C11": 66.1, "C12": 37.8, "C13": 44.6, "C33": 58.3, "C44": 11.8, "C66": 13.3, "C16": 0.7}, "density_g_per_cm3": 3.6, "hydrostatic_bulk_modulus_GPa": 49.4, "bulk_modulus_bounds_GPa": [49.4, 49.4], "shear_modulus_bounds_GPa": [10.9, 11.6], "universal_anisotropy_index": 0.31, "bulk_over_shear_modulus": 4.38, "young_moduli_along_x_y_z_GPa": [31.5, 31.5, 20.0], "linear_compressibilities_along_x_y_z_per_TPa": [6.59, 6.59, 7.07], "longitudinal_sound_speed_km_per_s": 4.23, "transverse_sound_speed_km_per_s": 1.77, "mean_sound_speed_km_per_s": 2.0, "debye_temperature_K": 248, "minimum_lattice_thermal_conductivity_W_per_m_K": 0.75}, "ground_state": {"method": "r²SCAN", "program": "dft", "energy_above_hull_meV_per_atom": 20, "magnetic_order": "none"}, "run_times": {"this_property": ["r²SCAN relaxation in a fixed cell for the elastic constants, 3 runs (7 atoms, 6×6×6 k-mesh, 5 steps): 7 to 15 s each on 16 vCPUs, summing to 31 s.", "r²SCAN relaxation in a fixed cell for the elastic constants, 2 runs (7 atoms, 6×6×6 k-mesh): 6 s (1 step) and 14 s (5 steps) on 4 vCPUs (AMD EPYC).", "Together these used 9.6 vCPU-minutes."]}}